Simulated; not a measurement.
{"formula": "NH4Cu(HSeO3)2Cl", "space_group": "Pnma", "property": "relaxed structure and formation energy", "method": {"name": "r²SCAN", "program": "dft", "known_error": "On oxides and halides in our tests, it missed measured formation enthalpies by 0.07 eV per atom and volumes by 1% on average. Its competing phases and elements may have used any of our builds. Put on one zero, their energies agreed within 0.13 meV per atom in nine of ten, but about one magnetic run in fifty ended in another state."}, "notes": ["The hull is built from a list of measured and predicted phases of these elements, in the same method. Most of those were relaxed by a learned potential and then loosely by DFT, which in a few left the potential's cell as it was.", "In our tests the cohesive energies of 22 transition metals missed by 0.4 eV per atom on average, and a compound carries its elements' errors in proportion.", "The formation energy leaves out zero-point energy, which matters with so much hydrogen, and in our tests those of compounds rich in N–H bonds lay 0.06 to 0.19 eV per atom below their measured enthalpies.", "A label such as H1 counts that element's sites, in the structure's order.", "r²SCAN binds monovalent Cu in oxides too weakly against divalent Cu and the metal, by about 0.1 eV for each Cu atom in our test against measurement. So it makes Cu₂O unstable against CuO and Cu, though the real one is stable.", "r²SCAN can choose the wrong magnetic order, or give one to a crystal that really has none."], "caution": "Some of these results are doubtful; see the notes after them.", "structure": {"cell": {"a": 8.937, "b": 12.142, "c": 7.26}, "sites": [["N", "4c", 0.1751, 0.25, 0.3496], ["H", "4c", 0.08, 0.25, 0.4282], ["H", "4c", 0.1423, 0.25, 0.2126], ["H", "8d", 0.0547, 0.5755, 0.6082], ["H", "8d", 0.2365, 0.1804, 0.3768], ["Cu", "4a", 0, 0, 0], ["Se", "8d", 0.1922, 0.5765, 0.3406], ["Cl", "4c", 0.0235, 0.25, 0.9508], ["O", "8d", 0.0446, 0.501, 0.2616], ["O", "8d", 0.1087, 0.6341, 0.5362], ["O", "8d", 0.2089, 0.5273, 0.9403]], "relaxed_in": "r²SCAN", "before_relaxation": {"source": "a calculated one from the Materials Project", "space_group": "Pnma", "cell": {"a": 9.065, "b": 12.277, "c": 7.425}, "sites": [["N", "4c", 0.1859, 0.25, 0.3199], ["H", "4c", 0.0722, 0.25, 0.3215], ["H", "4c", 0.2187, 0.25, 0.1875], ["H", "8d", 0.0536, 0.5746, 0.6107], ["H", "8d", 0.2269, 0.1808, 0.38], ["Cu", "4a", 0, 0, 0], ["Se", "8d", 0.1916, 0.5763, 0.3426], ["Cl", "4c", 0.0204, 0.25, 0.9506], ["O", "8d", 0.0434, 0.5007, 0.2621], ["O", "8d", 0.107, 0.6336, 0.5381], ["O", "8d", 0.2093, 0.5286, 0.9408]]}}, "values": {"formation_energy_eV_per_atom": -0.792, "energy_above_hull_meV_per_atom": 45, "cohesive_energy_eV_per_atom": 3.5, "band_gap_eV": 1.78, "gap_is_direct": false, "least_direct_gap_eV": 1.79, "density_g_per_cm3": 3.14, "volume_Å3_per_atom": 11.59, "magnetic_order": "antiferromagnetic", "kind_of_order_is_decided_in_this_method": true, "net_moment_μB_per_formula_unit": 0.0, "dimensions_of_bonding": 3, "is_polar": false, "nearest_neighbours_Å": {"H–O": 1.01, "N–H": 1.02, "Se–O": 1.7, "Cu–O": 1.94, "H–Cl": 2.18}, "neighbours": {"N": "4 H (1 at 1.02, 2 at 1.03 and 1 at 1.04 Å)", "H1": "1 N at 1.02 Å, facing 2 O at 2.21 Å (N–H···O 134°)", "H2": "1 N at 1.04 Å, facing 1 Cl at 2.18 Å (N–H···Cl 167°)", "H3": "1 O at 1.01 Å, facing 1 O at 1.59 Å (O–H···O 171°)", "H4": "1 N at 1.03 Å, facing 1 O at 1.98 Å (N–H···O 162°)", "Cu": "4 O (2 at 1.94 and 2 at 1.95 Å) and 2 Cl at 3.06 Å [CuO₄ square]", "Se": "3 O (1 at 1.70, 1 at 1.71 and 1 at 1.75 Å) [SeO₃ trigonal pyramid]", "Cl": "1 H at 2.18 Å (bonded to another atom) and 2 Cu at 3.06 Å (Cu–Cl–Cu 164°)", "O1": "1 H at 1.59 Å (bonded to another atom), 1 Se at 1.71 Å and 1 Cu at 1.94 Å (Se–O–Cu 119°)", "O2": "1 H at 1.01 Å and 1 Se at 1.75 Å", "O3": "1 Se at 1.70 Å and 1 Cu at 1.95 Å (Se–O–Cu 118°)"}, "shortest_distances_of_other_pairs_Å": {"Cu–Se": 3.13}, "lowest_mixture_of_other_formulas": [{"formula": "H2O", "space_group": "Cmc2_1", "share_of_atoms": 0.397, "formation_energy_eV_per_atom": -1.045, "structure_is_from": "the Materials Project"}, {"formula": "Cu(HSeO3)2", "space_group": "P2_1/c", "share_of_atoms": 0.324, "formation_energy_eV_per_atom": -0.857, "structure_is_from": "the Materials Project"}, {"formula": "CuCl2", "space_group": "C2/m", "share_of_atoms": 0.088, "formation_energy_eV_per_atom": -0.755, "structure_is_from": "the Materials Project"}, {"formula": "H2SeO3", "space_group": "P2_12_12_1", "share_of_atoms": 0.088, "formation_energy_eV_per_atom": -0.882, "structure_is_from": "the Materials Project"}, {"formula": "N2", "space_group": "Pa-3", "share_of_atoms": 0.059, "formation_energy_eV_per_atom": -0.016, "structure_is_from": "the Materials Project"}, {"formula": "Se", "share_of_atoms": 0.044}], "energy_above_that_mixture_meV_per_atom": 45}, "notes_on_the_results": {"notes": ["DFT reaches this structure both by itself and after a learned potential has taken the relaxation's first steps. No distortion of lower symmetry was looked for, except any that an order of spins or orbitals brings, so the crystal may be unstable against one.", "Through its 2 Cl and 4 O, Cu shares corners with 2 Cu (Cu–Cl–Cu 164°) and 4 Se. Through its 3 O, Se shares corners with 2 Cu. That count leaves out N.", "The formation energy is relative to N₂ molecules, H₂ molecules, fcc Cu, trigonal Se, Cl₂ molecules and O₂ molecules.", "The band gap is indirect, from the zone-boundary point k = (0.5, 0, 0.5) to the zone-boundary point k = (0.5, 0.5, 0). The least direct gap lies at the zone-boundary point k = (0.5, 0, 0.5). Here k is in the reciprocal axes of the conventional cell.", "Without a U, the gap in r²SCAN of a compound with moments on an open d shell can be several times too narrow."]}, "run_times": {"relaxation_and_ground_state": ["The learned potential PET-MAD, first guess at the structure, which DFT may not use (68 atoms): 29 s on 4 vCPUs (AMD EPYC).", "r²SCAN single point, 18 runs (spin-polarised): from 11 s (68 atoms, 12 k-points, light settings) to 48 s (136 atoms, 9 k-points, light settings) on 16 vCPUs (AMD EPYC), summing to 7.3 min.", "r²SCAN single point (68 atoms, 12 k-points, light settings): 19 s on 4 vCPUs (AMD EPYC).", "r²SCAN relaxation, 4 runs (68 atoms, spin-polarised): from 37 s (48 k-points, 2 steps) to 64 s (48 k-points, 3 steps) on 16 vCPUs (AMD EPYC), summing to 3.4 min.", "r²SCAN single point with band energies, 2 runs (68 atoms, 48 k-points, spin-polarised): 75 s (bands at 44 k-points) and 96 s (bands at 58 k-points) on 16 vCPUs (AMD EPYC).", "Together these used 3.6 vCPU-hours."]}}